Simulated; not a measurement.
{"material": "P4/mmm CoPt(001) on I4₁/amd MoB(001)", "family": "joints between two conductors", "design": {"substrate": "MoB", "film": "CoPt", "fit": 1}, "method": "One abrupt interface between two stoichiometric slabs in vacuum, at 0 K, with the film strained to the substrate. Indices are on the axes of each space group's standard setting. Each crystal was relaxed beforehand in r²SCAN+rVV10 in VASP. The learned potential PET-MAD ranked its faces and endings, and with D3 chose the arrangement, and but for magnetic metals and some other magnets set the film's thinning and inner displacements and each slab's far face, which DFT holds as they are. r²SCAN+rVV10 in our DFT code (PAW, 480 eV, dipole correction) relaxed up to 6 Å on each side of the interface, and the same atoms of each slab alone, for up to three pairs of endings. The values are those of the pair with the highest work of separation less the cost of its two cuts, which is the potential's less what the bare slabs gain in DFT.", "check_against_measurements": {"summary": "The works were compared with published values for 30 pairs. The 6 pairs of solid elements, whose values rest on estimated surface energies, were 0.27 J/m² off (root mean square), but the 24 of a metal on a carbide, nitride or boride, mostly measured as liquid drops and then raised by 28% (the median by which the solid metals' calculated surface energies exceed their liquids' measured surface tensions), were 1.3 J/m² too high on average, and their differences hardly beat predicting none (1.15 against 1.26 J/m²). The work functions of 41 faces, nearly all of elements, were 0.31 eV off, and 0.11 eV too low on average. Works between other compounds, and the distance, are unchecked. About a fifth of the library was added after this comparison: most of its magnets, ordered alloys and semimetals, every crystal of over 24 atoms, and those with Pr, Nd or a noble gas.", "properties": {"work of separation": {"bar": "missed, with an error in a change of 1.18 J/m², against a bar of 0.45 and 1.44 for predicting no change", "least_change_taken_as_resolved": "1.45 J/m²"}, "contact potential": {"bar": "missed, with an error in a change of 0.41 eV, against a bar of 0.30 and 0.82 for predicting no change", "least_change_taken_as_resolved": "0.45 eV"}}}, "warnings": ["Nothing tests how far the two crystals would react in time, or whether this interface could be grown. Other faces, endings or oxygen contents can give very different values."], "substrate": {"formula": "MoB", "space_group": "I4_1/amd", "lattice_lengths_A": [3.115, 3.115, 16.951], "face": "(001)", "cells_in_the_ending": 1, "outer_planes_before_relaxing": "B, Mo at 0.7 Å, Mo at 2.5 Å", "on_the_relaxed_bare_face": "each element's outermost atom lies at a depth of 0.0 Å for B and 0.4 Å for Mo", "bare_work_function_eV": 4.65}, "film": {"formula": "CoPt", "space_group": "P4/mmm", "lattice_lengths_A": [2.672, 2.672, 3.711], "face": "(001)", "cells_in_the_ending": 1, "outer_planes_before_relaxing": "Co, Pt at 1.9 Å", "on_the_relaxed_bare_face": "each element's outermost atom lies at a depth of 0.0 Å for Co and 1.7 Å for Pt", "note": "The lattice lengths are the unstrained crystal's, and the bare levels the strained film's.", "bare_work_function_eV": 4.34}, "fit": "5 cells of CoPt(001) on 4 of MoB(001), with [2-10] along [010], in 38.8 Å² and 88 atoms; the film is strained by +4.3% and +4.3% in the plane and −4.7% along its normal", "values": {"work_of_separation_J_per_m2": 4.66, "shortest_distance_across_A": 1.96, "contact_potential_eV": -0.31}, "standard_errors": {}, "definitions": {"work_of_separation_J_per_m2": "The energy to part the interface into two relaxed slabs, with the film still strained.", "shortest_distance_across_A": "The shortest distance between an atom of the substrate and one of the film.", "contact_potential_eV": "The film's work function less the substrate's, on the bare faces that join."}, "search": ["the learned potential PET-MAD, with D3's dispersion, relaxed 32 placings of 2 pairs of endings, and has a work of separation of 5.37 J/m² for this one", "MoB ends, before relaxing and in one cell of its face, in B, Mo at 0.7 Å, Mo at 2.5 Å", "CoPt ends, before relaxing and in one cell of its face, in Co, Pt at 1.9 Å", "the potential has no spin, and was given Ni in place of Co", "in the search, ferromagnetic CoPt kept its bulk's structure throughout"], "other_endings": ["in the same DFT with CoPt ending in Pt, Co at 1.9 Å, which ranks 0.62 J/m² behind: contact potential +0.68 eV and work of separation 4.01 J/m², with a bare work function of 5.33 eV for CoPt and Pt–B nearest across (its joined cell's furthest atom, of Pt, moved 0.24 Å)"], "bonding": "shortest distance across 1.96 Å (Co–B, the film's atom first); contacts within 1.17 times their covalent radii and 0.7 Å of both atoms' shortest: Co–B 23.2 per nm² at 1.96–2.16 Å, Co–Mo 18.0 per nm² at 2.48–2.75 Å", "structure": {"cell_A": [[6.23, 0.0, 0.0], [0.0, 6.23, 0.0], [0.0, 0.0, 38.4]], "symbols": "B Mo Mo B B Mo Mo B B Mo Mo B B Mo Mo B B Mo Mo B B Mo Mo B B Mo Mo B B Mo Mo B B Mo Mo B B Mo Mo B B Mo Mo B B Mo Mo B Pt Co Pt Co Pt Co Pt Co Pt Co Pt Co Pt Co Pt Co Pt Co Pt Co Pt Co Pt Co Pt Co Pt Co Pt Co Pt Co Pt Co Pt Co Pt Co Pt Co", "substrate_atoms": 48, "positions_from_the_learned_potential_A": [[1.56, 0.0, 6.64], [3.11, 1.56, 6.97], [1.56, 6.23, 8.87], [3.11, 1.56, 9.5], [1.56, 1.56, 10.58], [3.11, 3.12, 11.27], [1.56, 1.54, 13.04], [3.13, 3.11, 13.72], [6.22, 1.55, 14.79], [1.56, 3.11, 15.39], [0.06, 1.53, 17.28], [1.56, 3.11, 17.53], [1.56, 3.12, 6.64], [3.11, 4.67, 6.97], [1.56, 3.11, 8.87], [3.11, 4.67, 9.5], [1.56, 4.67, 10.58], [3.11, 0.0, 11.27], [1.56, 4.69, 13.04], [3.12, 6.23, 13.78], [6.22, 4.68, 14.79], [1.56, 6.23, 15.5], [6.2, 4.6, 17.28], [1.56, 6.23, 17.86], [4.67, 0.0, 6.64], [6.23, 1.56, 6.97], [4.67, 6.23, 8.87], [6.23, 1.56, 9.5], [4.67, 1.56, 10.58], [6.23, 3.12, 11.27], [4.67, 1.54, 13.07], [6.21, 3.11, 13.72], [3.12, 1.55, 14.79], [4.67, 3.11, 15.5], [3.14, 1.62, 17.28], [4.67, 3.11, 17.86], [4.67, 3.12, 6.64], [6.23, 4.67, 6.97], [4.67, 3.11, 8.87], [6.23, 4.67, 9.5], [4.67, 4.67, 10.58], [6.23, 0.0, 11.27], [4.67, 4.69, 13.07], [6.22, 6.23, 13.78], [3.12, 4.67, 14.79], [4.67, 6.23, 15.59], [3.05, 4.7, 17.28], [4.67, 6.23, 18.24], [3.42, 2.49, 31.76], [4.05, 4.35, 29.99], [3.42, 2.49, 28.22], [4.05, 4.35, 26.45], [3.42, 2.49, 24.69], [4.05, 4.35, 22.92], [3.42, 2.49, 21.15], [4.05, 4.35, 19.38], [4.67, 6.22, 31.76], [5.29, 1.86, 29.99], [4.67, 6.22, 28.22], [5.29, 1.86, 26.45], [4.67, 6.22, 24.69], [5.29, 1.86, 22.92], [4.67, 6.22, 21.15], [5.29, 1.86, 19.38], [0.93, 1.24, 31.76], [1.56, 3.11, 29.99], [0.93, 1.24, 28.22], [1.56, 3.11, 26.45], [0.93, 1.24, 24.69], [1.56, 3.11, 22.92], [0.93, 1.24, 21.15], [1.56, 3.11, 19.38], [2.18, 4.98, 31.76], [2.8, 0.62, 29.99], [2.18, 4.98, 28.22], [2.8, 0.62, 26.45], [2.18, 4.98, 24.69], [2.8, 0.62, 22.92], [2.18, 4.98, 21.15], [2.8, 0.62, 19.38], [5.92, 3.73, 31.76], [0.31, 5.6, 29.99], [5.92, 3.73, 28.22], [0.31, 5.6, 26.45], [5.92, 3.73, 24.69], [0.31, 5.6, 22.92], [5.92, 3.73, 21.15], [0.31, 5.6, 19.38]], "relaxed_positions_A": [[1.56, 0.0, 6.64], [3.11, 1.56, 6.97], [1.56, 6.23, 8.87], [3.11, 1.56, 9.5], [1.56, 1.56, 10.58], [3.11, 3.12, 11.27], [1.55, 1.54, 13.05], [3.12, 3.12, 13.75], [6.22, 1.56, 14.81], [1.55, 3.12, 15.42], [0.02, 1.56, 17.32], [1.53, 3.11, 17.59], [1.56, 3.12, 6.64], [3.11, 4.67, 6.97], [1.56, 3.11, 8.87], [3.11, 4.67, 9.5], [1.56, 4.67, 10.58], [3.11, 0.0, 11.27], [1.55, 4.69, 13.05], [3.12, 6.23, 13.8], [6.22, 4.68, 14.81], [1.55, 6.23, 15.51], [6.22, 4.64, 17.32], [1.54, 6.23, 17.86], [4.67, 0.0, 6.64], [6.23, 1.56, 6.97], [4.67, 6.23, 8.87], [6.23, 1.56, 9.5], [4.67, 1.56, 10.58], [6.23, 3.12, 11.27], [4.67, 1.54, 13.07], [6.21, 3.12, 13.75], [3.11, 1.56, 14.81], [4.66, 3.12, 15.5], [3.09, 1.6, 17.32], [4.66, 3.12, 17.85], [4.67, 3.12, 6.64], [6.23, 4.67, 6.97], [4.67, 3.11, 8.87], [6.23, 4.67, 9.5], [4.67, 4.67, 10.58], [6.23, 0.0, 11.27], [4.67, 4.69, 13.07], [6.22, 6.23, 13.8], [3.11, 4.68, 14.81], [4.67, 6.23, 15.58], [3.06, 4.66, 17.33], [4.65, 6.23, 18.19], [3.45, 2.5, 31.83], [4.07, 4.37, 30.07], [3.45, 2.5, 28.3], [4.07, 4.37, 26.53], [3.45, 2.5, 24.76], [4.06, 4.3, 22.99], [3.45, 2.49, 21.27], [4.43, 4.45, 19.41], [4.69, 6.24, 31.83], [5.31, 1.88, 30.07], [4.69, 6.24, 28.3], [5.31, 1.88, 26.53], [4.69, 6.24, 24.76], [5.34, 1.94, 22.99], [4.7, 6.24, 21.33], [4.87, 1.76, 19.39], [0.95, 1.26, 31.83], [1.58, 3.13, 30.07], [0.95, 1.26, 28.3], [1.58, 3.13, 26.53], [0.95, 1.26, 24.76], [1.57, 3.13, 23.02], [0.95, 1.27, 21.23], [1.66, 3.14, 19.54], [2.2, 4.99, 31.83], [2.82, 0.63, 30.07], [2.2, 4.99, 28.3], [2.82, 0.63, 26.53], [2.2, 4.99, 24.76], [2.78, 0.62, 22.99], [2.2, 4.98, 21.26], [2.9, 0.2, 19.38], [5.94, 3.75, 31.83], [0.33, 5.62, 30.07], [5.94, 3.75, 28.3], [0.33, 5.62, 26.53], [5.94, 3.75, 24.76], [0.37, 5.64, 22.99], [5.96, 3.76, 21.23], [0.2, 6.0, 19.39]], "largest_force_eV_per_A": 0.065}, "run_times": ["structure search with the learned potential PET-MAD and D3 (88 atoms): 91 s on 16 vCPUs (AMD EPYC).", "r²SCAN+rVV10 relaxation of a slab in our DFT code, 6 runs (40 to 88 atoms): 79 to 4,277 s each on 16 vCPUs (AMD EPYC, Intel Xeon).", "r²SCAN+rVV10 single point of a slab in our DFT code, 4 runs (40 to 88 atoms): 45 to 2,443 s each on 16 vCPUs (Intel Xeon).", "r²SCAN+rVV10 single point of a slab in our DFT code (88 atoms): 783 s on 60 vCPUs (Intel Xeon)."]}